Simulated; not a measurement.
{"formula": "MgV2Ir3", "space_group": "P4/mmm", "property": "plasma frequency and Fermi velocity", "method": {"name": "r²SCAN", "program": "The DFT code and BoltzTraP2 26.3.1", "known_error": "In our tests on 28 metals, its plasma frequencies missed the measured ones by 13% in the median and were mostly too high, most of all in the magnets Fe and FeSn, at 1.7 and 2.6 times the measured."}, "notes": ["BoltzTraP2 interpolated the bands from 819 irreducible k-points. The sums over the Fermi surface are at 300 K, without spin–orbit coupling. The plasma frequency is Drude's, unscreened. All electrons are taken to have one mean free path λ, which isn't calculated. Correlations that make electrons heavier are left out.", "These are the figures of the magnetic order that is given, and can change much with that order.", "The remaining notes are on the crystal's structure and ground state.", "r²SCAN can give a metal moments that are too large, or that the real one lacks, and can choose the wrong order."], "values": {"plasma_frequency_eV": 5.02, "rms_fermi_velocity_1e5_m_per_s": 4.93, "resistivity_times_mean_free_path_1e-16_ohm_m2": 10.6, "lowest_plasma_frequency_eV": 3.52, "highest_plasma_frequency_eV": 5.62, "resistivity_times_mean_free_path_along_best_axis_1e-16_ohm_m2": 8.75, "resistivity_times_mean_free_path_along_worst_axis_1e-16_ohm_m2": 18.6}, "structure": {"cell": {"a": 2.839, "c": 10.571}, "sites": [["Mg", "1a", 0, 0, 0], ["V", "2g", 0, 0, 0.3314], ["Ir", "1d", 0.5, 0.5, 0.5], ["Ir", "2h", 0.5, 0.5, 0.181]], "relaxed_in": "r²SCAN", "starting_structure": "a calculated one from the Alexandria database"}, "ground_state": {"method": "r²SCAN", "program": "dft", "energy_above_hull_meV_per_atom": 22, "magnetic_order": "antiferromagnetic"}, "notes_on_the_results": {"notes": ["The plasma frequency is 5.62 eV in the ab plane and 3.52 along c, with a root mean square of 5.02. On their own k-mesh, these sums have 0.56 states per eV and atom at the Fermi level.", "The resistivity times λ is 8.75 × 10⁻¹⁶ Ω m² in the ab plane and 18.6 along c, with a harmonic mean of 10.6."]}, "run_times": {"this_property": ["r²SCAN single point with band energies, 8 runs (12 atoms, 576 k-points, spin-polarised): from 13 s (bands at 70 k-points) to 42 s (bands at 320 k-points) on 16 vCPUs (AMD EPYC), summing to 4.0 min.", "BoltzTraP2, band interpolation and Boltzmann transport, 4 runs (12 atoms, 32 bands): from 17 s (70 irreducible k-points) to 34 s (819 irreducible k-points) on 4 vCPUs (AMD EPYC), summing to 90 s.", "Together these used 71 vCPU-minutes."]}}